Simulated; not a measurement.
{"formula": "ThCoSn", "space_group": "P-62m", "property": "Mössbauer parameters", "of": {"nucleus": "119Sn"}, "method": {"name": "r²SCAN", "program": "dft", "known_error": "In our tests its isomer shifts missed 27 measured ones by 0.12 mm/s on average, and its splittings were typically a quarter off, and too large for tin(II)."}, "notes": ["The parameters are for atoms at rest. Velocities are for the γ ray of 23.87 keV. The splitting has the sign of eQVzz, for the excited level's tabulated quadrupole moment Q of −132 mb (Stone, IAEA, INDC(NDS)-0833, 2021).", "The isomer shift is against CaSnO₃ or SnO₂, from the density at the nucleus by a straight line that is fitted to the measured shifts of 27 sites. How well it ranks similar crystals hasn't been tested.", "Spin–orbit coupling is left out, which can move the gradients at and beside Th and Sn. In our tests it moved some heavy elements' by next to nothing, and Bi's in Bi₂Se₃ by over half."], "values": {"sites": {"Sn": {"isomer_shift_mm_per_s": 1.71, "quadrupole_splitting_mm_per_s": -0.67, "Vzz_1e21_V_per_m2": 7.85, "asymmetry": 0.4, "Vzz_axis": "at right angles to c"}}}, "structure": {"cell": {"a": 7.339, "c": 4.053}, "sites": [["Th", "3f", 0.4142, 0, 0], ["Co", "1a", 0, 0, 0], ["Co", "2d", "1/3", "2/3", 0.5], ["Sn", "3g", 0.7523, 0, 0.5]], "relaxed_in": "r²SCAN", "starting_structure": "a calculated one from the Materials Project"}, "ground_state": {"method": "r²SCAN", "program": "dft", "energy_above_hull_meV_per_atom": 0, "magnetic_order": "none"}, "notes_on_the_results": {"notes": ["By Löwdin's projections, Sn's valence shell holds 1.30 s and 2.90 p electrons, of which the p orbital along the axis of Vzz holds 0.90 electrons, and the two across it 1.00 each on average. These counts move charge from anions to cations, so they compare only between sites with like neighbours, and to about 0.03 electron. In our tests an imbalance of under 0.2 electron followed the gradient poorly. In a few test crystals an s electron was worth about +3.6 mm/s of shift, and a p electron −0.4."]}, "run_times": {"this_property": ["r²SCAN single point with electric field gradients (9 atoms, 2,420 k-points): 32 s on 16 vCPUs (AMD EPYC).", "r²SCAN single point with electric field gradients (9 atoms, 1,296 k-points): 71 s on 4 vCPUs (AMD EPYC).", "r²SCAN single point (9 atoms, 588 k-points): 49 s on 4 vCPUs (AMD EPYC).", "Together these used 17 vCPU-minutes."]}}